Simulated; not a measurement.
{"formula": "Ag8Au2Zn", "space_group": "C2/m", "property": "optical response and colour of a metal", "method": {"name": "r²SCAN", "program": "dft", "known_error": "In our tests on 21 metals, its reflectance near 633 nm missed the measured one by 4 percentage points in the median, but by 19 to 28 in copper, TiN and AuAl₂, and in an earlier test by 38 in VN."}, "notes": ["The spectrum is that of independent particles, without local fields or spin–orbit coupling. The free electrons' damping isn't calculated, but taken as 0.1 eV. The transitions between bands are smeared by 0.1 eV, and their lifetimes, which would smooth peaks and dips, are left out.", "A reflectance is a flat surface's at normal incidence, and the colour is that of its mirror reflection in daylight. They and ε are means over polarisations. The film is free-standing and has that mean ε, and the sunlight is AM1.5G. The sphere is far smaller than the wavelength, and a value for a range is a mean over photon energy. The dip is the lowest clear local minimum from 390 to 750 nm, and its place is only rough.", "r²SCAN puts the filled d bands of Ag too high, so any transitions from them begin too low, in a true metal by some tenths of an eV.", "The lowest plasmon is taken as the first energy at which ε₁ rises through zero with an ε₂ under 2, or under 5 if that zero is sharp."], "values": {"unscreened_plasma_energy_of_free_electrons_eV": 7.78, "least_unscreened_plasma_energy_over_polarisations_eV": 7.57, "polarisation_of_plasmon_and_onset": "none, as they are those of the mean ε", "lowest_plasmon_eV": null, "interband_onset_eV": null, "reflectance_percent": {"450 nm": 78, "550 nm": 93, "633 nm": 94, "650 nm": 94}, "permittivity_at_633_nm": {"ε1": -18, "ε2": 2.4}, "dip_in_reflectance": {"wavelength_nm": 400, "reflectance_percent": 30}, "interband_ε2": {"0.5 eV": 98, "0.75 eV": 28, "1 eV": 11, "1.25 eV": 5.5, "1.5 eV": 3.3, "2 eV": 1.5, "3 eV": 2.4, "5 eV": 4.1}, "plasmonic_quality_−ε1/ε2_at_633_nm": 7.6, "colour_CIELAB": {"L*": 97, "a*": -4, "b*": 12, "C*": 13}, "sunlight_absorbed_by_an_opaque_piece_percent": 11, "daylight_through_a_10_nm_film_percent": 56, "width_of_hyperbolic_range_eV": 0.0, "absorption_of_a_small_sphere_in_water_um2_per_um3": {"400 to 700 nm": 45, "700 to 1350 nm": 0.66}, "mean_interband_ε2_from_800_to_2500_nm": 21}, "structure": {"cell": {"a": 14.7, "b": 4.102, "c": 6.432, "beta": 104.97}, "sites": [["Ag", "4i", 0.0893, 0, 0.4479], ["Ag", "4i", 0.1798, 0, 0.9099], ["Ag", "4i", 0.3657, 0, 0.8218], ["Ag", "4i", 0.4552, 0, 0.2685], ["Au", "4i", 0.2741, 0, 0.3631], ["Zn", "2a", 0, 0, 0]], "relaxed_in": "r²SCAN", "starting_structure": "a calculated one from the Alexandria database"}, "ground_state": {"method": "r²SCAN", "program": "dft", "energy_above_hull_meV_per_atom": 31, "magnetic_order": "none"}, "notes_on_the_results": {"notes": ["The free electrons' plasma energy is 7.78 eV (7.9 at 22° from c, 7.8 along b and 7.6 at 37° from a). The mean ε₁ first rises through zero at 6.74 eV, but with an ε₂ of 2.6 that is too damped to count as a plasmon. With such a loss a zero counts only if its width is under a fifth of its energy, and this one's width is more than that energy. The mean ε has no plasmon up to 23 eV.", "Up to 8 eV, the mean ε₂ of the transitions between bands has a local peak of 5.8 at 3.6 eV. It is already over 1 at 0.3 eV, the lowest energy that is looked at, so no onset is given. But it falls under 1 higher up. Counting only energies below 5 eV, it stays there longest from 2.42 eV, and that stretch ends at 2.66 eV.", "Between 0.5 and 5 eV, a small sphere of it in water absorbs with its most prominent peak at 2.80 eV, where its cross-section for each volume is 196 μm² per μm³ and ε is −3.8 + 1.4i. The sphere's plasmon needs ε₁ near −3.5 and a small ε₂."]}, "run_times": {"this_property": ["r²SCAN single point with independent-particle optics (11 atoms, 360 k-points, 180-point k-mesh for the optics, 159 bands, k·p interpolation between the k-points): 67 s on 16 vCPUs (AMD EPYC)."]}}